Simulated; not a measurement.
{"formula": "Cs2TlAgBr6", "space_group": "Fm-3m", "property": "relaxed structure and ground state", "method": {"name": "PBE", "program": "dft", "in_general": "The crystal is relaxed with density functional theory in a plane-wave PAW code, using PBE, a GGA functional, with spin. DFT starts from a learned potential's guess (PET-MAD or PET-OMat) where that lies near the starting structure, and from the starting structure too where the guess goes far. A few collinear magnetic orders are tried wherever a moment survives, and the relaxation keeps the starting symmetry unless such an order lowers it. All this is at 0 K, for perfectly ordered crystals, without zero-point energy, spin–orbit coupling, a Hubbard U or long-range dispersion forces."}, "structure": {"cell": {"a": 11.307}, "sites": [["Cs", "8c", 0.25, 0.25, 0.25], ["Tl", "4a", 0, 0, 0], ["Ag", "4b", 0.5, 0.5, 0.5], ["Br", "24e", 0.2525, 0, 0]], "relaxed_in": "PBE", "starting_structure": "a calculated one from the Materials Project", "before_relaxation": {"space_group": "Fm-3m", "cell": {"a": 11.148}, "sites": [["Cs", "8c", 0.25, 0.25, 0.25], ["Tl", "4a", 0, 0, 0], ["Ag", "4b", 0.5, 0.5, 0.5], ["Br", "24e", 0.2515, 0, 0]]}}, "values": {"volume_Å3_per_atom": 36.14, "density_g_per_cm3": 4.86, "formation_energy_eV_per_atom": -1.041, "band_gap_eV": 0.0, "magnetic_order": "none"}, "notes_on_the_results": {"notes": ["Relaxed Cs₂TlAgBr₆: space group Fm-3m, 10 atoms in the primitive cell, 36.14 Å³ per atom, 4.86 g/cm³", "Neighbours: Cs has 12 Br at 4.00 Å [CsBr₁₂ cuboctahedron]. Tl has 6 Br at 2.85 Å [TlBr₆ octahedron]. Ag has 6 Br at 2.80 Å [AgBr₆ octahedron]. Br has 1 Ag at 2.80 Å, 1 Tl at 2.85 Å (Ag–Br–Tl 180°) and 4 Cs at 4.00 Å.", "Formation energy: −1.041 eV per atom, from bcc Cs (space group Im-3m), hcp Tl (space group P6_3/mmc), fcc Ag (space group Fm-3m) and solid Br₂ (space group Cmce).", "Magnetism: no moments. No lower state came from starting with parallel spins.", "Band gap (PBE): none, as the valence and conduction bands overlap, by at least 0.23 eV. The density of states at the Fermi level, averaged over about 0.1 eV, is 0.22 per eV per atom."]}, "run_times": {"this_calculation": ["PBE single point, 4 runs (10 atoms): from 4 s (3×3×3 k-mesh, spin-polarised) to 5 s (4×4×4 k-mesh, spin-polarised, light settings) on 4 vCPUs (AMD EPYC), summing to 17 s.", "PBE relaxation, 2 runs (10 atoms, 5×5×5 k-mesh, 4 steps): 7 to 8 s each on 4 vCPUs (AMD EPYC).", "PBE relaxation (10 atoms, 7×7×7 k-mesh, 4 steps): 6 s on 16 vCPUs (AMD EPYC).", "PBE single point with band energies, 4 runs (10 atoms, 5×5×5 k-mesh): from 5 s (bands at 14 k-points) to 12 s (bands at 97 k-points) on 4 vCPUs (AMD EPYC), summing to 31 s.", "Together these used 5.8 vCPU-minutes."]}}